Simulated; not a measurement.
{"series": "A molecule breaks one of a surface atom's bonds (the etchant: H₂O; the proton's relay: none; the surface: β-Si₃N₄(0001) with 6.0 NH₂ and 6.0 NH per nm²; the site: 1; the bond: to *NH (a back bond); the atom's end groups: F; the atom's bonds to the solid: 3)", "what_changes": "the reacting element", "about": "These values are gathered from the members' own records, and the series may have further members that aren't given here. A pair of members is compared in the methods that have both. The methods disagree on it if two put it in opposite orders, each by more than any stated margin, and it's otherwise too close to tell if one is within that margin. Signs are counted likewise. A percentage is null where the mean size is within the margin. Agreement between methods doesn't show that they're right.", "quantities": [{"quantity": "the barrier from the lowest earlier minimum on the surface to the saddle, in eV", "methods_and_checks": [{"for": ["Ge", "Hf", "Sn", "Ti"], "about": "Plane-wave PAW DFT on slabs in VASP 6.6.1, with no zero-point terms. A learned potential proposed the structures, r²SCAN+rVV10 converged them, and any other method is a single point on those. Where 17 saddles from the same search were set against experiments, mostly for small molecules on silicon and metals, r²SCAN+rVV10's energy from the gas was off by 0.38 eV on average (70% of their mean size), and too low in 16. Against seven measured activation energies of eliminations from silanes, halodisilanes and germanes in the gas, r²SCAN+rVV10 with zero-point terms was off by 0.18 eV on average (8%), and missed our mark on the changes between like reactions (0.28 eV off, or about 100% of their mean size). On those molecules ωB97M-V (7%) and CCSD(T) (5%) met our marks. The highest step of one atom's removal didn't predict the measured activation energies of eight whole etches of Si and SiO₂, and missed our mark. Three of those, all by halogens or their atoms, had a stage for which no path to a stable product was found, and the other five were off by 0.8 eV on average (about 80%). These checks, and any counts of repeated searches, are from calculations in our DFT code, another code. The quickest 26 of 28 steps that were searched afresh in both codes had the same sort of outcome, though in one a search found only a part of the path. Their r²SCAN+rVV10 barriers and other energies differed by a mean 0.018 eV (under 2%), and by at most 0.05 eV but for two reaction energies (0.13 and 0.28 eV), whose searches probably found different products. The other 2 weren't compared. RPBE has no dispersion term, so can put a state that dispersion binds, as it does a large adsorbed molecule, far too high. The methods' agreement is therefore also counted without it. A value “on a cluster” is a hybrid's on the slab, corrected to the named method on a cluster that is cut from it, and so isn't independent of that hybrid's."}, {"for": ["Zr"], "about": "Plane-wave PAW DFT on slabs in VASP 6.6.1, with no zero-point terms. A learned potential proposed the structures, r²SCAN+rVV10 converged them, and any other method is a single point on those. Where 17 saddles from the same search were set against experiments, mostly for small molecules on silicon and metals, r²SCAN+rVV10's energy from the gas was off by 0.38 eV on average (70% of their mean size), and too low in 16. Against seven measured activation energies of eliminations from silanes, halodisilanes and germanes in the gas, r²SCAN+rVV10 with zero-point terms was off by 0.18 eV on average (8%), and missed our mark on the changes between like reactions (0.28 eV off, or about 100% of their mean size). On those molecules ωB97M-V (7%) and CCSD(T) (5%) met our marks. The highest step of one atom's removal didn't predict the measured activation energies of eight whole etches of Si and SiO₂, and missed our mark. Three of those, all by halogens or their atoms, had a stage for which no path to a stable product was found, and the other five were off by 0.8 eV on average (about 80%). These checks, and any counts of repeated searches, are from calculations in our DFT code, another code. The quickest 26 of 28 steps that were searched afresh in both codes had the same sort of outcome, though in one a search found only a part of the path. Their r²SCAN+rVV10 barriers and other energies differed by a mean 0.018 eV (under 2%), and by at most 0.05 eV but for two reaction energies (0.13 and 0.28 eV), whose searches probably found different products. The other 2 weren't compared. RPBE has no dispersion term, so can put a state that dispersion binds, as it does a large adsorbed molecule, far too high. The methods' agreement is therefore also counted without it."}], "members": [{"member": "Ge", "note": "Its own record lists a doubt. The bond may stay as a dative one, so this is an addition across it.", "r²SCAN+rVV10": 1.28, "CCSD(T) on a cluster": 1.63, "HSE06-D3(BJ)": 1.44, "rev-vdW-DF2": 1.3, "RPBE": 1.79, "ωB97M-V on a cluster": 1.52}, {"member": "Hf", "note": "Its own record lists a doubt. The bond may stay as a dative one, so this is an addition across it.", "r²SCAN+rVV10": 0.47, "HSE06-D3(BJ)": 0.5, "rev-vdW-DF2": 0.47, "RPBE": 0.5, "ωB97M-V on a cluster": 0.59}, {"member": "Sn", "note": "Its own record lists a doubt. The bond may stay as a dative one, so this is an addition across it.", "r²SCAN+rVV10": 0.57, "CCSD(T) on a cluster": 0.71, "HSE06-D3(BJ)": 0.6, "rev-vdW-DF2": 0.57, "RPBE": 0.61, "ωB97M-V on a cluster": 0.72}, {"member": "Ti", "note": "Its own record lists a doubt. The bond may stay as a dative one, so this is an addition across it.", "r²SCAN+rVV10": 0.63, "CCSD(T) on a cluster": 0.83, "HSE06-D3(BJ)": 0.76, "rev-vdW-DF2": 0.72, "RPBE": 1.17, "ωB97M-V on a cluster": 0.81}, {"member": "Zr", "note": "Its own record lists a doubt. The bond may stay as a dative one, so this is an addition across it.", "r²SCAN+rVV10": 0.44, "HSE06-D3(BJ)": 0.46, "rev-vdW-DF2": 0.43, "RPBE": 0.47}], "agreement": {"margin": 0.03, "all methods but CCSD(T) on a cluster and RPBE and ωB97M-V on a cluster": {"on_each_member's_sign": {"agree": 5, "disagree": 0}, "on_each_pair's_order": {"agree": 9, "disagree": 0, "too_close_to_tell": 1}}, "all methods": {"on_each_member's_sign": {"agree": 5, "disagree": 0}, "on_each_pair's_order": {"agree": 9, "disagree": 0, "too_close_to_tell": 1}}, "HSE06-D3(BJ) against r²SCAN+rVV10": {"on_each_member's_sign": {"agree": 5, "disagree": 0}, "on_each_pair's_order": {"agree": 9, "disagree": 0, "too_close_to_tell": 1}, "mean_difference": 0.074, "mean_absolute_difference_as_percent_of_the_mean_size": 10.9, "mean_absolute_difference_in_changes_between_members_as_percent_of_their_mean_size": 20.7}, "rev-vdW-DF2 against r²SCAN+rVV10": {"on_each_member's_sign": {"agree": 5, "disagree": 0}, "on_each_pair's_order": {"agree": 9, "disagree": 0, "too_close_to_tell": 1}, "mean_difference": 0.02, "mean_absolute_difference_as_percent_of_the_mean_size": 3.5, "mean_absolute_difference_in_changes_between_members_as_percent_of_their_mean_size": 12.0}, "RPBE against r²SCAN+rVV10": {"on_each_member's_sign": {"agree": 5, "disagree": 0}, "on_each_pair's_order": {"agree": 9, "disagree": 0, "too_close_to_tell": 1}, "mean_difference": 0.23, "mean_absolute_difference_as_percent_of_the_mean_size": 33.9, "mean_absolute_difference_in_changes_between_members_as_percent_of_their_mean_size": 81.5}, "ωB97M-V on a cluster against r²SCAN+rVV10": {"on_each_member's_sign": {"agree": 4, "disagree": 0}, "on_each_pair's_order": {"agree": 6, "disagree": 0}, "mean_difference": 0.173, "mean_absolute_difference_as_percent_of_the_mean_size": 23.4, "mean_absolute_difference_in_changes_between_members_as_percent_of_their_mean_size": 15.7}, "CCSD(T) on a cluster against r²SCAN+rVV10": {"on_each_member's_sign": {"agree": 3, "disagree": 0}, "on_each_pair's_order": {"agree": 3, "disagree": 0}, "mean_difference": 0.23, "mean_absolute_difference_as_percent_of_the_mean_size": 27.8, "mean_absolute_difference_in_changes_between_members_as_percent_of_their_mean_size": 29.6}}}, {"quantity": "the largest rise on the whole way from the reactants to the products, any desorption included, in eV", "methods_and_checks": [{"for": ["Ge", "Hf", "Sn", "Ti"], "about": "Plane-wave PAW DFT on slabs in VASP 6.6.1, with no zero-point terms. A learned potential proposed the structures, r²SCAN+rVV10 converged them, and any other method is a single point on those. Where 17 saddles from the same search were set against experiments, mostly for small molecules on silicon and metals, r²SCAN+rVV10's energy from the gas was off by 0.38 eV on average (70% of their mean size), and too low in 16. Against seven measured activation energies of eliminations from silanes, halodisilanes and germanes in the gas, r²SCAN+rVV10 with zero-point terms was off by 0.18 eV on average (8%), and missed our mark on the changes between like reactions (0.28 eV off, or about 100% of their mean size). On those molecules ωB97M-V (7%) and CCSD(T) (5%) met our marks. The highest step of one atom's removal didn't predict the measured activation energies of eight whole etches of Si and SiO₂, and missed our mark. Three of those, all by halogens or their atoms, had a stage for which no path to a stable product was found, and the other five were off by 0.8 eV on average (about 80%). These checks, and any counts of repeated searches, are from calculations in our DFT code, another code. The quickest 26 of 28 steps that were searched afresh in both codes had the same sort of outcome, though in one a search found only a part of the path. Their r²SCAN+rVV10 barriers and other energies differed by a mean 0.018 eV (under 2%), and by at most 0.05 eV but for two reaction energies (0.13 and 0.28 eV), whose searches probably found different products. The other 2 weren't compared. RPBE has no dispersion term, so can put a state that dispersion binds, as it does a large adsorbed molecule, far too high. The methods' agreement is therefore also counted without it. A value “on a cluster” is a hybrid's on the slab, corrected to the named method on a cluster that is cut from it, and so isn't independent of that hybrid's."}, {"for": ["Zr"], "about": "Plane-wave PAW DFT on slabs in VASP 6.6.1, with no zero-point terms. A learned potential proposed the structures, r²SCAN+rVV10 converged them, and any other method is a single point on those. Where 17 saddles from the same search were set against experiments, mostly for small molecules on silicon and metals, r²SCAN+rVV10's energy from the gas was off by 0.38 eV on average (70% of their mean size), and too low in 16. Against seven measured activation energies of eliminations from silanes, halodisilanes and germanes in the gas, r²SCAN+rVV10 with zero-point terms was off by 0.18 eV on average (8%), and missed our mark on the changes between like reactions (0.28 eV off, or about 100% of their mean size). On those molecules ωB97M-V (7%) and CCSD(T) (5%) met our marks. The highest step of one atom's removal didn't predict the measured activation energies of eight whole etches of Si and SiO₂, and missed our mark. Three of those, all by halogens or their atoms, had a stage for which no path to a stable product was found, and the other five were off by 0.8 eV on average (about 80%). These checks, and any counts of repeated searches, are from calculations in our DFT code, another code. The quickest 26 of 28 steps that were searched afresh in both codes had the same sort of outcome, though in one a search found only a part of the path. Their r²SCAN+rVV10 barriers and other energies differed by a mean 0.018 eV (under 2%), and by at most 0.05 eV but for two reaction energies (0.13 and 0.28 eV), whose searches probably found different products. The other 2 weren't compared. RPBE has no dispersion term, so can put a state that dispersion binds, as it does a large adsorbed molecule, far too high. The methods' agreement is therefore also counted without it."}], "members": [{"member": "Ge", "note": "Its own record lists a doubt. The bond may stay as a dative one, so this is an addition across it.", "r²SCAN+rVV10": 1.28, "CCSD(T) on a cluster": 1.63, "HSE06-D3(BJ)": 1.44, "rev-vdW-DF2": 1.3, "RPBE": 1.79, "ωB97M-V on a cluster": 1.52}, {"member": "Hf", "note": "Its own record lists a doubt. The bond may stay as a dative one, so this is an addition across it.", "r²SCAN+rVV10": 0.47, "HSE06-D3(BJ)": 0.5, "rev-vdW-DF2": 0.47, "RPBE": 0.5, "ωB97M-V on a cluster": 0.59}, {"member": "Sn", "note": "Its own record lists a doubt. The bond may stay as a dative one, so this is an addition across it.", "r²SCAN+rVV10": 0.57, "CCSD(T) on a cluster": 0.71, "HSE06-D3(BJ)": 0.6, "rev-vdW-DF2": 0.57, "RPBE": 0.83, "ωB97M-V on a cluster": 0.72}, {"member": "Ti", "note": "Its own record lists a doubt. The bond may stay as a dative one, so this is an addition across it.", "r²SCAN+rVV10": 0.63, "CCSD(T) on a cluster": 0.83, "HSE06-D3(BJ)": 0.76, "rev-vdW-DF2": 0.72, "RPBE": 1.17, "ωB97M-V on a cluster": 0.81}, {"member": "Zr", "note": "Its own record lists a doubt. The bond may stay as a dative one, so this is an addition across it.", "r²SCAN+rVV10": 0.44, "HSE06-D3(BJ)": 0.46, "rev-vdW-DF2": 0.43, "RPBE": 0.47}], "agreement": {"margin": 0.03, "all methods but CCSD(T) on a cluster and RPBE and ωB97M-V on a cluster": {"on_each_member's_sign": {"agree": 5, "disagree": 0}, "on_each_pair's_order": {"agree": 9, "disagree": 0, "too_close_to_tell": 1}}, "all methods": {"on_each_member's_sign": {"agree": 5, "disagree": 0}, "on_each_pair's_order": {"agree": 9, "disagree": 0, "too_close_to_tell": 1}}, "HSE06-D3(BJ) against r²SCAN+rVV10": {"on_each_member's_sign": {"agree": 5, "disagree": 0}, "on_each_pair's_order": {"agree": 9, "disagree": 0, "too_close_to_tell": 1}, "mean_difference": 0.074, "mean_absolute_difference_as_percent_of_the_mean_size": 10.9, "mean_absolute_difference_in_changes_between_members_as_percent_of_their_mean_size": 20.7}, "rev-vdW-DF2 against r²SCAN+rVV10": {"on_each_member's_sign": {"agree": 5, "disagree": 0}, "on_each_pair's_order": {"agree": 9, "disagree": 0, "too_close_to_tell": 1}, "mean_difference": 0.02, "mean_absolute_difference_as_percent_of_the_mean_size": 3.5, "mean_absolute_difference_in_changes_between_members_as_percent_of_their_mean_size": 12.0}, "RPBE against r²SCAN+rVV10": {"on_each_member's_sign": {"agree": 5, "disagree": 0}, "on_each_pair's_order": {"agree": 9, "disagree": 0, "too_close_to_tell": 1}, "mean_difference": 0.274, "mean_absolute_difference_as_percent_of_the_mean_size": 40.4, "mean_absolute_difference_in_changes_between_members_as_percent_of_their_mean_size": 81.5}, "ωB97M-V on a cluster against r²SCAN+rVV10": {"on_each_member's_sign": {"agree": 4, "disagree": 0}, "on_each_pair's_order": {"agree": 6, "disagree": 0}, "mean_difference": 0.173, "mean_absolute_difference_as_percent_of_the_mean_size": 23.4, "mean_absolute_difference_in_changes_between_members_as_percent_of_their_mean_size": 15.7}, "CCSD(T) on a cluster against r²SCAN+rVV10": {"on_each_member's_sign": {"agree": 3, "disagree": 0}, "on_each_pair's_order": {"agree": 3, "disagree": 0}, "mean_difference": 0.23, "mean_absolute_difference_as_percent_of_the_mean_size": 27.8, "mean_absolute_difference_in_changes_between_members_as_percent_of_their_mean_size": 29.6}}}, {"quantity": "the saddle's energy from the gas, in eV", "methods_and_checks": [{"for": ["Ge", "Hf", "Sn", "Ti"], "about": "Plane-wave PAW DFT on slabs in VASP 6.6.1, with no zero-point terms. A learned potential proposed the structures, r²SCAN+rVV10 converged them, and any other method is a single point on those. Where 17 saddles from the same search were set against experiments, mostly for small molecules on silicon and metals, r²SCAN+rVV10's energy from the gas was off by 0.38 eV on average (70% of their mean size), and too low in 16. Against seven measured activation energies of eliminations from silanes, halodisilanes and germanes in the gas, r²SCAN+rVV10 with zero-point terms was off by 0.18 eV on average (8%), and missed our mark on the changes between like reactions (0.28 eV off, or about 100% of their mean size). On those molecules ωB97M-V (7%) and CCSD(T) (5%) met our marks. The highest step of one atom's removal didn't predict the measured activation energies of eight whole etches of Si and SiO₂, and missed our mark. Three of those, all by halogens or their atoms, had a stage for which no path to a stable product was found, and the other five were off by 0.8 eV on average (about 80%). These checks, and any counts of repeated searches, are from calculations in our DFT code, another code. The quickest 26 of 28 steps that were searched afresh in both codes had the same sort of outcome, though in one a search found only a part of the path. Their r²SCAN+rVV10 barriers and other energies differed by a mean 0.018 eV (under 2%), and by at most 0.05 eV but for two reaction energies (0.13 and 0.28 eV), whose searches probably found different products. The other 2 weren't compared. RPBE has no dispersion term, so can put a state that dispersion binds, as it does a large adsorbed molecule, far too high. The methods' agreement is therefore also counted without it. A value “on a cluster” is a hybrid's on the slab, corrected to the named method on a cluster that is cut from it, and so isn't independent of that hybrid's."}, {"for": ["Zr"], "about": "Plane-wave PAW DFT on slabs in VASP 6.6.1, with no zero-point terms. A learned potential proposed the structures, r²SCAN+rVV10 converged them, and any other method is a single point on those. Where 17 saddles from the same search were set against experiments, mostly for small molecules on silicon and metals, r²SCAN+rVV10's energy from the gas was off by 0.38 eV on average (70% of their mean size), and too low in 16. Against seven measured activation energies of eliminations from silanes, halodisilanes and germanes in the gas, r²SCAN+rVV10 with zero-point terms was off by 0.18 eV on average (8%), and missed our mark on the changes between like reactions (0.28 eV off, or about 100% of their mean size). On those molecules ωB97M-V (7%) and CCSD(T) (5%) met our marks. The highest step of one atom's removal didn't predict the measured activation energies of eight whole etches of Si and SiO₂, and missed our mark. Three of those, all by halogens or their atoms, had a stage for which no path to a stable product was found, and the other five were off by 0.8 eV on average (about 80%). These checks, and any counts of repeated searches, are from calculations in our DFT code, another code. The quickest 26 of 28 steps that were searched afresh in both codes had the same sort of outcome, though in one a search found only a part of the path. Their r²SCAN+rVV10 barriers and other energies differed by a mean 0.018 eV (under 2%), and by at most 0.05 eV but for two reaction energies (0.13 and 0.28 eV), whose searches probably found different products. The other 2 weren't compared. RPBE has no dispersion term, so can put a state that dispersion binds, as it does a large adsorbed molecule, far too high. The methods' agreement is therefore also counted without it."}], "members": [{"member": "Ge", "note": "Its own record lists a doubt. The bond may stay as a dative one, so this is an addition across it.", "r²SCAN+rVV10": 0.79, "CCSD(T) on a cluster": 1.19, "HSE06-D3(BJ)": 0.99, "rev-vdW-DF2": 0.85, "RPBE": 1.59, "ωB97M-V on a cluster": 1.07}, {"member": "Hf", "note": "Its own record lists a doubt. The bond may stay as a dative one, so this is an addition across it.", "r²SCAN+rVV10": -0.35, "HSE06-D3(BJ)": -0.17, "rev-vdW-DF2": -0.19, "RPBE": 0.49, "ωB97M-V on a cluster": -0.15}, {"member": "Sn", "note": "Its own record lists a doubt. The bond may stay as a dative one, so this is an addition across it.", "r²SCAN+rVV10": 0.0, "CCSD(T) on a cluster": 0.31, "HSE06-D3(BJ)": 0.19, "rev-vdW-DF2": 0.14, "RPBE": 0.83, "ωB97M-V on a cluster": 0.25}, {"member": "Ti", "note": "Its own record lists a doubt. The bond may stay as a dative one, so this is an addition across it.", "r²SCAN+rVV10": 0.08, "CCSD(T) on a cluster": 0.31, "HSE06-D3(BJ)": 0.25, "rev-vdW-DF2": 0.2, "RPBE": 0.91, "ωB97M-V on a cluster": 0.31}, {"member": "Zr", "note": "Its own record lists a doubt. The bond may stay as a dative one, so this is an addition across it.", "r²SCAN+rVV10": -0.37, "HSE06-D3(BJ)": -0.21, "rev-vdW-DF2": -0.23, "RPBE": 0.46}], "agreement": {"margin": 0.03, "all methods but CCSD(T) on a cluster and RPBE and ωB97M-V on a cluster": {"on_each_member's_sign": {"agree": 4, "disagree": 0, "too_close_to_tell": 1}, "on_each_pair's_order": {"agree": 9, "disagree": 0, "too_close_to_tell": 1}}, "all methods": {"on_each_member's_sign": {"agree": 2, "disagree": 2, "too_close_to_tell": 1}, "on_each_pair's_order": {"agree": 8, "disagree": 0, "too_close_to_tell": 2}}, "HSE06-D3(BJ) against r²SCAN+rVV10": {"on_each_member's_sign": {"agree": 4, "disagree": 0, "too_close_to_tell": 1}, "on_each_pair's_order": {"agree": 9, "disagree": 0, "too_close_to_tell": 1}, "mean_difference": 0.18, "mean_absolute_difference_as_percent_of_the_mean_size": 56.6, "mean_absolute_difference_in_changes_between_members_as_percent_of_their_mean_size": 3.6}, "rev-vdW-DF2 against r²SCAN+rVV10": {"on_each_member's_sign": {"agree": 4, "disagree": 0, "too_close_to_tell": 1}, "on_each_pair's_order": {"agree": 9, "disagree": 0, "too_close_to_tell": 1}, "mean_difference": 0.124, "mean_absolute_difference_as_percent_of_the_mean_size": 39.0, "mean_absolute_difference_in_changes_between_members_as_percent_of_their_mean_size": 8.0}, "RPBE against r²SCAN+rVV10": {"on_each_member's_sign": {"agree": 2, "disagree": 2, "too_close_to_tell": 1}, "on_each_pair's_order": {"agree": 9, "disagree": 0, "too_close_to_tell": 1}, "mean_difference": 0.826, "mean_absolute_difference_as_percent_of_the_mean_size": 259.7, "mean_absolute_difference_in_changes_between_members_as_percent_of_their_mean_size": 2.9}, "ωB97M-V on a cluster against r²SCAN+rVV10": {"on_each_member's_sign": {"agree": 3, "disagree": 0, "too_close_to_tell": 1}, "on_each_pair's_order": {"agree": 6, "disagree": 0}, "mean_difference": 0.24, "mean_absolute_difference_as_percent_of_the_mean_size": 78.7, "mean_absolute_difference_in_changes_between_members_as_percent_of_their_mean_size": 7.4}, "CCSD(T) on a cluster against r²SCAN+rVV10": {"on_each_member's_sign": {"agree": 2, "disagree": 0, "too_close_to_tell": 1}, "on_each_pair's_order": {"agree": 2, "disagree": 0, "too_close_to_tell": 1}, "mean_difference": 0.313, "mean_absolute_difference_as_percent_of_the_mean_size": 108.0, "mean_absolute_difference_in_changes_between_members_as_percent_of_their_mean_size": 21.5}}}, {"quantity": "the adsorption energy, in eV", "methods_and_checks": [{"for": ["Ge", "Hf", "Sn", "Ti"], "about": "Plane-wave PAW DFT on slabs in VASP 6.6.1, with no zero-point terms. A learned potential proposed the structures, r²SCAN+rVV10 converged them, and any other method is a single point on those. Where 17 saddles from the same search were set against experiments, mostly for small molecules on silicon and metals, r²SCAN+rVV10's energy from the gas was off by 0.38 eV on average (70% of their mean size), and too low in 16. Against seven measured activation energies of eliminations from silanes, halodisilanes and germanes in the gas, r²SCAN+rVV10 with zero-point terms was off by 0.18 eV on average (8%), and missed our mark on the changes between like reactions (0.28 eV off, or about 100% of their mean size). On those molecules ωB97M-V (7%) and CCSD(T) (5%) met our marks. The highest step of one atom's removal didn't predict the measured activation energies of eight whole etches of Si and SiO₂, and missed our mark. Three of those, all by halogens or their atoms, had a stage for which no path to a stable product was found, and the other five were off by 0.8 eV on average (about 80%). These checks, and any counts of repeated searches, are from calculations in our DFT code, another code. The quickest 26 of 28 steps that were searched afresh in both codes had the same sort of outcome, though in one a search found only a part of the path. Their r²SCAN+rVV10 barriers and other energies differed by a mean 0.018 eV (under 2%), and by at most 0.05 eV but for two reaction energies (0.13 and 0.28 eV), whose searches probably found different products. The other 2 weren't compared. RPBE has no dispersion term, so can put a state that dispersion binds, as it does a large adsorbed molecule, far too high. The methods' agreement is therefore also counted without it. A value “on a cluster” is a hybrid's on the slab, corrected to the named method on a cluster that is cut from it, and so isn't independent of that hybrid's."}, {"for": ["Zr"], "about": "Plane-wave PAW DFT on slabs in VASP 6.6.1, with no zero-point terms. A learned potential proposed the structures, r²SCAN+rVV10 converged them, and any other method is a single point on those. Where 17 saddles from the same search were set against experiments, mostly for small molecules on silicon and metals, r²SCAN+rVV10's energy from the gas was off by 0.38 eV on average (70% of their mean size), and too low in 16. Against seven measured activation energies of eliminations from silanes, halodisilanes and germanes in the gas, r²SCAN+rVV10 with zero-point terms was off by 0.18 eV on average (8%), and missed our mark on the changes between like reactions (0.28 eV off, or about 100% of their mean size). On those molecules ωB97M-V (7%) and CCSD(T) (5%) met our marks. The highest step of one atom's removal didn't predict the measured activation energies of eight whole etches of Si and SiO₂, and missed our mark. Three of those, all by halogens or their atoms, had a stage for which no path to a stable product was found, and the other five were off by 0.8 eV on average (about 80%). These checks, and any counts of repeated searches, are from calculations in our DFT code, another code. The quickest 26 of 28 steps that were searched afresh in both codes had the same sort of outcome, though in one a search found only a part of the path. Their r²SCAN+rVV10 barriers and other energies differed by a mean 0.018 eV (under 2%), and by at most 0.05 eV but for two reaction energies (0.13 and 0.28 eV), whose searches probably found different products. The other 2 weren't compared. RPBE has no dispersion term, so can put a state that dispersion binds, as it does a large adsorbed molecule, far too high. The methods' agreement is therefore also counted without it."}], "members": [{"member": "Ge", "note": "Its own record lists a doubt. The bond may stay as a dative one, so this is an addition across it.", "r²SCAN+rVV10": -0.49, "CCSD(T) on a cluster": -0.44, "HSE06-D3(BJ)": -0.45, "rev-vdW-DF2": -0.45, "RPBE": -0.19, "ωB97M-V on a cluster": -0.45}, {"member": "Hf", "note": "Its own record lists a doubt. The bond may stay as a dative one, so this is an addition across it.", "r²SCAN+rVV10": -0.82, "HSE06-D3(BJ)": -0.67, "rev-vdW-DF2": -0.66, "RPBE": -0.01, "ωB97M-V on a cluster": -0.74}, {"member": "Sn", "note": "Its own record lists a doubt. The bond may stay as a dative one, so this is an addition across it.", "r²SCAN+rVV10": -0.57, "CCSD(T) on a cluster": -0.4, "HSE06-D3(BJ)": -0.41, "rev-vdW-DF2": -0.43, "RPBE": 0.22, "ωB97M-V on a cluster": -0.46}, {"member": "Ti", "note": "Its own record lists a doubt. The bond may stay as a dative one, so this is an addition across it.", "r²SCAN+rVV10": -0.55, "CCSD(T) on a cluster": -0.52, "HSE06-D3(BJ)": -0.51, "rev-vdW-DF2": -0.52, "RPBE": -0.26, "ωB97M-V on a cluster": -0.5}, {"member": "Zr", "note": "Its own record lists a doubt. The bond may stay as a dative one, so this is an addition across it.", "r²SCAN+rVV10": -0.81, "HSE06-D3(BJ)": -0.67, "rev-vdW-DF2": -0.66, "RPBE": -0.01}], "agreement": {"margin": 0.03, "all methods but CCSD(T) on a cluster and RPBE and ωB97M-V on a cluster": {"on_each_member's_sign": {"agree": 5, "disagree": 0}, "on_each_pair's_order": {"agree": 7, "disagree": 1, "too_close_to_tell": 2}}, "all methods": {"on_each_member's_sign": {"agree": 2, "disagree": 1, "too_close_to_tell": 2}, "on_each_pair's_order": {"agree": 3, "disagree": 5, "too_close_to_tell": 2}}, "HSE06-D3(BJ) against r²SCAN+rVV10": {"on_each_member's_sign": {"agree": 5, "disagree": 0}, "on_each_pair's_order": {"agree": 7, "disagree": 1, "too_close_to_tell": 2}, "mean_difference": 0.106, "mean_absolute_difference_as_percent_of_the_mean_size": 16.4, "mean_absolute_difference_in_changes_between_members_as_percent_of_their_mean_size": 38.0}, "rev-vdW-DF2 against r²SCAN+rVV10": {"on_each_member's_sign": {"agree": 5, "disagree": 0}, "on_each_pair's_order": {"agree": 7, "disagree": 0, "too_close_to_tell": 3}, "mean_difference": 0.104, "mean_absolute_difference_as_percent_of_the_mean_size": 16.0, "mean_absolute_difference_in_changes_between_members_as_percent_of_their_mean_size": 40.2}, "RPBE against r²SCAN+rVV10": {"on_each_member's_sign": {"agree": 2, "disagree": 1, "too_close_to_tell": 2}, "on_each_pair's_order": {"agree": 3, "disagree": 5, "too_close_to_tell": 2}, "mean_difference": 0.598, "mean_absolute_difference_as_percent_of_the_mean_size": 92.3, "mean_absolute_difference_in_changes_between_members_as_percent_of_their_mean_size": 167.4}, "ωB97M-V on a cluster against r²SCAN+rVV10": {"on_each_member's_sign": {"agree": 4, "disagree": 0}, "on_each_pair's_order": {"agree": 4, "disagree": 0, "too_close_to_tell": 2}, "mean_difference": 0.07, "mean_absolute_difference_as_percent_of_the_mean_size": 11.5, "mean_absolute_difference_in_changes_between_members_as_percent_of_their_mean_size": 23.8}, "CCSD(T) on a cluster against r²SCAN+rVV10": {"on_each_member's_sign": {"agree": 3, "disagree": 0}, "on_each_pair's_order": {"agree": 1, "disagree": 1, "too_close_to_tell": 1}, "mean_difference": 0.0833, "mean_absolute_difference_as_percent_of_the_mean_size": 15.5, "mean_absolute_difference_in_changes_between_members_as_percent_of_their_mean_size": 175.0}}}, {"quantity": "the reaction energy, in eV", "methods_and_checks": [{"for": ["Ge", "Hf", "Sn", "Ti"], "about": "Plane-wave PAW DFT on slabs in VASP 6.6.1, with no zero-point terms. A learned potential proposed the structures, r²SCAN+rVV10 converged them, and any other method is a single point on those. Where 17 saddles from the same search were set against experiments, mostly for small molecules on silicon and metals, r²SCAN+rVV10's energy from the gas was off by 0.38 eV on average (70% of their mean size), and too low in 16. Against seven measured activation energies of eliminations from silanes, halodisilanes and germanes in the gas, r²SCAN+rVV10 with zero-point terms was off by 0.18 eV on average (8%), and missed our mark on the changes between like reactions (0.28 eV off, or about 100% of their mean size). On those molecules ωB97M-V (7%) and CCSD(T) (5%) met our marks. The highest step of one atom's removal didn't predict the measured activation energies of eight whole etches of Si and SiO₂, and missed our mark. Three of those, all by halogens or their atoms, had a stage for which no path to a stable product was found, and the other five were off by 0.8 eV on average (about 80%). These checks, and any counts of repeated searches, are from calculations in our DFT code, another code. The quickest 26 of 28 steps that were searched afresh in both codes had the same sort of outcome, though in one a search found only a part of the path. Their r²SCAN+rVV10 barriers and other energies differed by a mean 0.018 eV (under 2%), and by at most 0.05 eV but for two reaction energies (0.13 and 0.28 eV), whose searches probably found different products. The other 2 weren't compared. RPBE has no dispersion term, so can put a state that dispersion binds, as it does a large adsorbed molecule, far too high. The methods' agreement is therefore also counted without it. A value “on a cluster” is a hybrid's on the slab, corrected to the named method on a cluster that is cut from it, and so isn't independent of that hybrid's."}, {"for": ["Zr"], "about": "Plane-wave PAW DFT on slabs in VASP 6.6.1, with no zero-point terms. A learned potential proposed the structures, r²SCAN+rVV10 converged them, and any other method is a single point on those. Where 17 saddles from the same search were set against experiments, mostly for small molecules on silicon and metals, r²SCAN+rVV10's energy from the gas was off by 0.38 eV on average (70% of their mean size), and too low in 16. Against seven measured activation energies of eliminations from silanes, halodisilanes and germanes in the gas, r²SCAN+rVV10 with zero-point terms was off by 0.18 eV on average (8%), and missed our mark on the changes between like reactions (0.28 eV off, or about 100% of their mean size). On those molecules ωB97M-V (7%) and CCSD(T) (5%) met our marks. The highest step of one atom's removal didn't predict the measured activation energies of eight whole etches of Si and SiO₂, and missed our mark. Three of those, all by halogens or their atoms, had a stage for which no path to a stable product was found, and the other five were off by 0.8 eV on average (about 80%). These checks, and any counts of repeated searches, are from calculations in our DFT code, another code. The quickest 26 of 28 steps that were searched afresh in both codes had the same sort of outcome, though in one a search found only a part of the path. Their r²SCAN+rVV10 barriers and other energies differed by a mean 0.018 eV (under 2%), and by at most 0.05 eV but for two reaction energies (0.13 and 0.28 eV), whose searches probably found different products. The other 2 weren't compared. RPBE has no dispersion term, so can put a state that dispersion binds, as it does a large adsorbed molecule, far too high. The methods' agreement is therefore also counted without it."}], "members": [{"member": "Ge", "note": "Its own record lists a doubt. The bond may stay as a dative one, so this is an addition across it.", "r²SCAN+rVV10": 0.11, "CCSD(T) on a cluster": 0.38, "HSE06-D3(BJ)": 0.3, "rev-vdW-DF2": 0.2, "RPBE": 0.84, "ωB97M-V on a cluster": 0.27}, {"member": "Hf", "note": "Its own record lists a doubt. The bond may stay as a dative one, so this is an addition across it.", "r²SCAN+rVV10": -1.11, "HSE06-D3(BJ)": -0.94, "rev-vdW-DF2": -0.93, "RPBE": -0.33, "ωB97M-V on a cluster": -1.05}, {"member": "Sn", "note": "Its own record lists a doubt. The bond may stay as a dative one, so this is an addition across it.", "r²SCAN+rVV10": -0.94, "CCSD(T) on a cluster": -0.74, "HSE06-D3(BJ)": -0.75, "rev-vdW-DF2": -0.79, "RPBE": -0.18, "ωB97M-V on a cluster": -0.8}, {"member": "Ti", "note": "Its own record lists a doubt. The bond may stay as a dative one, so this is an addition across it.", "r²SCAN+rVV10": -0.5, "CCSD(T) on a cluster": -0.39, "HSE06-D3(BJ)": -0.34, "rev-vdW-DF2": -0.36, "RPBE": 0.27, "ωB97M-V on a cluster": -0.4}, {"member": "Zr", "note": "Its own record lists a doubt. The bond may stay as a dative one, so this is an addition across it.", "r²SCAN+rVV10": -1.14, "HSE06-D3(BJ)": -0.98, "rev-vdW-DF2": -0.97, "RPBE": -0.36}], "agreement": {"margin": 0.03, "all methods but CCSD(T) on a cluster and RPBE and ωB97M-V on a cluster": {"on_each_member's_sign": {"agree": 5, "disagree": 0}, "on_each_pair's_order": {"agree": 9, "disagree": 0, "too_close_to_tell": 1}}, "all methods": {"on_each_member's_sign": {"agree": 4, "disagree": 1}, "on_each_pair's_order": {"agree": 9, "disagree": 0, "too_close_to_tell": 1}}, "HSE06-D3(BJ) against r²SCAN+rVV10": {"on_each_member's_sign": {"agree": 5, "disagree": 0}, "on_each_pair's_order": {"agree": 9, "disagree": 0, "too_close_to_tell": 1}, "mean_difference": 0.174, "mean_absolute_difference_as_percent_of_the_mean_size": 22.9, "mean_absolute_difference_in_changes_between_members_as_percent_of_their_mean_size": 2.9}, "rev-vdW-DF2 against r²SCAN+rVV10": {"on_each_member's_sign": {"agree": 5, "disagree": 0}, "on_each_pair's_order": {"agree": 9, "disagree": 0, "too_close_to_tell": 1}, "mean_difference": 0.146, "mean_absolute_difference_as_percent_of_the_mean_size": 19.2, "mean_absolute_difference_in_changes_between_members_as_percent_of_their_mean_size": 6.8}, "RPBE against r²SCAN+rVV10": {"on_each_member's_sign": {"agree": 4, "disagree": 1}, "on_each_pair's_order": {"agree": 9, "disagree": 0, "too_close_to_tell": 1}, "mean_difference": 0.764, "mean_absolute_difference_as_percent_of_the_mean_size": 100.5, "mean_absolute_difference_in_changes_between_members_as_percent_of_their_mean_size": 3.9}, "ωB97M-V on a cluster against r²SCAN+rVV10": {"on_each_member's_sign": {"agree": 4, "disagree": 0}, "on_each_pair's_order": {"agree": 6, "disagree": 0}, "mean_difference": 0.115, "mean_absolute_difference_as_percent_of_the_mean_size": 17.3, "mean_absolute_difference_in_changes_between_members_as_percent_of_their_mean_size": 8.3}, "CCSD(T) on a cluster against r²SCAN+rVV10": {"on_each_member's_sign": {"agree": 3, "disagree": 0}, "on_each_pair's_order": {"agree": 3, "disagree": 0}, "mean_difference": 0.193, "mean_absolute_difference_as_percent_of_the_mean_size": 37.4, "mean_absolute_difference_in_changes_between_members_as_percent_of_their_mean_size": 15.2}}}]}